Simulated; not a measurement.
{"formula": "Sc6As3SeS2", "space_group": "C2/m", "property": "orbital make-up of the electronic states", "method": {"name": "r²SCAN, with Löwdin's projections of the states", "program": "our DFT code", "known_error": "In our tests on 61 crystals, our DFT code and VASP agreed within 0.05 eV on a centre and 1 point on a share nine times in ten, but another choice of orbitals often changes a share by 10 to 60% of itself, and typically moves a centre by 0.1 eV, or by 0.3 for an early metal's d and 0.7 for a metal's p."}, "notes": ["Our DFT code projects the states on free atoms' orbitals, made orthogonal by Löwdin's method, and our own script averages over energy, so counts and shares are approximate.", "A shell's centre is the mean energy of the middle 80% of its filled states, over all its element's atoms, and its marks are the means around their 10% and 90% points. Its count includes its share of the bonds, so a formally empty shell has one too.", "Energies are from the Fermi level, and states are counted down to −17 eV. A shell may have gaps between its marks, so its centre is a mean and needn't be a level. Weight in a distant band can pull a mark far out, and the centre too.", "Densities of states are of both spins, and are converged to about 5%, except beside narrow peaks and in dips. Those at the Fermi level are averaged over about 0.1 eV, so beside a steep edge they take in its tail.", "The rest of the states lies in shells that aren't named, such as most elements' outer s, or in no orbital, as between the atoms. Most metals' empty p shells aren't projected on, so their neighbours' counts and shares take in part of that weight.", "The d shell of Sc is wide enough to take in part of the neighbours' states, so its weight in the filled states and at the Fermi level can be too high.", "These states are calculated without spin–orbit coupling, which would split Se 4p."], "structure": {"cell": {"a": 16.61, "b": 3.811, "c": 7.629, "beta": 103.21}, "sites": [["Sc", "4i", 0.1675, 0, 0.0827], ["Sc", "4i", 0.1709, 0, 0.5864], ["Sc", "4i", 0.4988, 0, 0.2401], ["As", "2a", 0, 0, 0], ["As", "4i", 0.3349, 0, 0.6673], ["Se", "2c", 0, 0, 0.5], ["S", "4i", 0.3326, 0, 0.1662]], "relaxed_in": "r²SCAN", "starting_structure": "a calculated one from the Alexandria database"}, "values": {"filled_shells": {"Sc 3d": {"electrons_per_atom": 1.9, "centre_eV": -3.4, "lower_mark_eV": null, "upper_mark_eV": -0.4}, "As 4s": {"electrons_per_atom": 1.6, "centre_eV": -11.65, "lower_mark_eV": -12.1, "upper_mark_eV": -10.7}, "As 4p": {"electrons_per_atom": 4.1, "centre_eV": -3.47, "lower_mark_eV": -5.4, "upper_mark_eV": -2.4}, "Se 4p": {"electrons_per_atom": 4.8, "centre_eV": -5.01, "lower_mark_eV": -6.3, "upper_mark_eV": -3.4}, "S 3p": {"electrons_per_atom": 4.8, "centre_eV": -5.36, "lower_mark_eV": -6.4, "upper_mark_eV": -3.9}}, "states_at_the_fermi_level_per_eV_per_atom": 0.38, "mean_states_per_eV_per_atom_in_ranges_from_the_fermi_level": {"−1.5 to 0 eV": 0.17, "−0.3 to 0 eV": 0.32, "0 to 0.3 eV": 0.44, "0 to 1.5 eV": 0.87}, "shares_at_the_fermi_level_percent": {"Sc 3d": 86, "As 4p": 4, "S 3p": 2, "Se 4p": 2, "the rest": 6}, "states_at_the_fermi_level_per_eV_per_atom_of_its_element": {"Sc 3d": 0.66, "As 4s": 0.003, "As 4p": 0.067, "Se 4p": 0.07, "S 3p": 0.055}}, "ground_state": {"method": "r²SCAN", "program": "our DFT code", "energy_above_hull_meV_per_atom": 12, "magnetic_order": "none"}, "notes_on_the_results": {"notes": ["Part of Sc 3d lies far down, among the s bands, which pull its lower mark down to −8.7 eV, so that isn't given as a value.", "Within 1.5 eV of the Fermi level the density of states, per eV and atom and averaged over about 0.1 eV, is highest (1.61) at the upper end of that range. Within 1.5 eV of the Fermi level it is lowest (0.037) at the lower end of that range."]}, "run_times": {"this_property": ["Our DFT code, r²SCAN single point with density of states (12 atoms, 500 k-points, 2,916-point k-mesh for the density of states): 1.7 min on 16 vCPUs (AMD EPYC)."]}}